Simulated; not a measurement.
{"formula": "Pt2CuSi4", "space_group": "Cc", "property": "Bader charges", "method": {"name": "r²SCAN, with Bader's analysis of the density", "program": "our DFT code", "known_error": "In our tests on over 100 crystals, our DFT code's and VASP's mean charges of an element differed by 0.01 e in the median, and by about 0.3 e at most, in perchlorates, where our DFT code's match a calculation with all the electrons."}, "notes": ["Sites are numbered by element in the order of the structure's list, and are given only where an element's atoms differ by 0.05 e or more.", "A Bader charge is not an oxidation state: in a salt it's usually smaller, and in an alloy it also counts how the atoms share the space.", "Our own script averages the atoms' charges, and gives any maximum of the density on a bond between two like atoms of a non-metal or metalloid to those atoms.", "Electrons between the atoms, as in an electride, count as an atom's unless the density has a maximum there.", "The values leave out spin–orbit coupling."], "caution": "The crystal's structure or ground state is in some doubt; see the notes after the results.", "structure": {"cell": {"a": 7.265, "b": 10.058, "c": 6.998, "beta": 119.48}, "sites": [["Pt", "4a", 0, 0.1264, 0], ["Pt", "4a", 0.0047, 0.3741, 0.505], ["Cu", "4a", 0.0063, 0.1202, 0.5823], ["Si", "4a", 0.172, 0.4942, 0.8475], ["Si", "4a", 0.209, 0.0354, 0.3865], ["Si", "4a", 0.3299, 0.2226, 0.6329], ["Si", "4a", 0.331, 0.2327, 0.1894]], "relaxed_in": "r²SCAN", "starting_structure": "a calculated one from the Alexandria database"}, "values": {"mean_charges_e": {"Pt": -1.61, "Cu": 0.04, "Si": 0.79}, "charges_of_unlike_sites_e": {"Pt1": -1.66, "Pt2": -1.56, "Si1": 0.89, "Si2": 0.47, "Si3": 0.77, "Si4": 1.04}, "mean_basin_volumes_Å3": {"Pt": 22.8, "Cu": 12.3, "Si": 13.4}}, "ground_state": {"method": "r²SCAN", "program": "our DFT code", "energy_above_hull_meV_per_atom": 95, "magnetic_order": "none"}, "notes_on_the_results": {"notes": ["The remaining notes are on the crystal's structure and ground state.", "Started from a learned potential's guess instead, DFT relaxes the crystal into another form, with space group Cc and 15.57 Å³ per atom, which is 6 meV per atom lower, and which the energy above the hull doesn't count."]}, "run_times": {"this_property": ["Our DFT code, r²SCAN single point with Bader charges (14 atoms, 384 k-points): 20 s on 16 vCPUs (AMD EPYC)."]}}